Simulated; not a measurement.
{"formula": "TiRhGa", "space_group": "P-62m", "property": "electric field gradients and quadrupole couplings", "method": {"name": "r²SCAN", "program": "dft", "known_error": "In our tests on 74 crystals, 83 quadrupole couplings of various elements lay typically 10% from the measured ones, and within 25% four times in five, though small ones can be far off."}, "notes": ["The gradients are for atoms at rest. Vzz is the tensor's principal value of largest size. A coupling is the size of eQVzz/h, for the isotope's tabulated quadrupole moment Q (Stone, IAEA, INDC(NDS)-0833, 2021). A site's number counts its element's sites in the structure's order."], "caution": "Some of these results are doubtful; see the notes after them.", "values": {"sites": {"Ti": {"Vzz_1e21_V_per_m2": -1.28, "asymmetry": 0.18, "isotope": "49Ti", "quadrupole_coupling_size_MHz": 7.67, "highest_NQR_line_MHz": 1.64}, "Rh1": {"Vzz_1e21_V_per_m2": 11.6, "asymmetry": 0.0}, "Rh2": {"Vzz_1e21_V_per_m2": 9.78, "asymmetry": 0.0}, "Ga": {"Vzz_1e21_V_per_m2": 8.07, "asymmetry": 0.06, "Vzz_axis": "along c", "isotope": "69Ga", "quadrupole_coupling_size_MHz": 33.4, "highest_NQR_line_MHz": 16.7}}}, "structure": {"cell": {"a": 7.209, "c": 2.96}, "sites": [["Ti", "3f", 0.378, 0, 0], ["Rh", "1a", 0, 0, 0], ["Rh", "2d", "1/3", "2/3", 0.5], ["Ga", "3g", 0.71, 0, 0.5]], "relaxed_in": "r²SCAN", "starting_structure": "a calculated one from the Open Quantum Materials Database"}, "ground_state": {"method": "r²SCAN", "program": "dft", "energy_above_hull_meV_per_atom": 3, "magnetic_order": "none"}, "notes_on_the_results": {"notes": ["By Löwdin's projections, Ga's p orbital along the axis of Vzz holds 0.73 electrons, and the two across it 0.92 each on average. These counts move charge from anions to cations, so they compare only between sites with like neighbours, and to about 0.03 electron. In our tests an imbalance of under 0.2 electron followed the gradient poorly.", "At Ti, Rh1 and Rh2, a coarser mesh of k-points may change the gradient by up to a quarter, or by 0.04 × 10²¹ V/m² where it is small."]}, "run_times": {"this_property": ["r²SCAN single point with electric field gradients (9 atoms, 4,032 k-points): 24 s on 16 vCPUs (AMD EPYC).", "r²SCAN single point with electric field gradients (9 atoms, 1,701 k-points): 32 s on 4 vCPUs (AMD EPYC).", "r²SCAN single point (9 atoms, 833 k-points): 27 s on 4 vCPUs (AMD EPYC).", "Together these used 10 vCPU-minutes."]}}